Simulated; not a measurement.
{"formula": "TiH2", "space_group": "Fm-3m", "property": "relaxed structure and ground state", "method": {"name": "r²SCAN+D3", "program": "dft", "in_general": "The crystal is relaxed with density functional theory in a plane-wave PAW code, using r²SCAN+D3, with spin. That is r²SCAN, a meta-GGA functional, with the D3(BJ) correction for dispersion forces. DFT starts from a learned potential's guess (PET-MAD or PET-OMat) where that lies near the starting structure, and from the starting structure too where the guess goes far. A few collinear magnetic orders are tried wherever a moment survives, and the relaxation keeps the starting symmetry unless such an order lowers it. All this is at 0 K, for perfectly ordered crystals, without zero-point energy, spin–orbit coupling or a Hubbard U. D3 adds an attraction between pairs of atoms, whose strength goes by their elements and their numbers of neighbours. It is used with Becke–Johnson damping and without its three-body term. D4 has one, but its pair terms differ too, since they depend on charges and have other fitted numbers. In the binding between layers, chains or molecules, that difference outweighed the triples in about half of 38 crystals that we compared. For some elements the pairs' strength can change abruptly with the number of neighbours, which put steps of up to 75 meV per atom in the energies of their measured crystals as we scaled the cells. Such steps turned up with Cr, Mn, Fe, Co, Ni, Ge, Mo, Tc, Ru, Pd, In, Sn, W, Re, Tl and Pb, though seldom with some of them."}, "caution": "Some of these results are doubtful; see the notes after them.", "values": {"volume_Å3_per_atom": 6.98, "density_g_per_cm3": 3.95, "formation_energy_eV_per_atom": -0.577, "band_gap_eV": 0.0, "magnetic_order": "ferromagnetic", "net_spin_moment_μB_per_formula_unit": 0.21, "largest_atomic_spin_moment_μB": 0.13}, "structure": {"cell": {"a": 4.376}, "sites": [["Ti", "4a", 0, 0, 0], ["H", "8c", 0.25, 0.25, 0.25]], "relaxed_in": "r²SCAN+D3", "starting_structure": "a calculated one from the Materials Project", "before_relaxation": {"space_group": "Fm-3m", "cell": {"a": 4.409}, "sites": [["Ti", "4a", 0, 0, 0], ["H", "8c", 0.25, 0.25, 0.25]]}}, "measured": ["Measured at an unlisted temperature, in space group I4/mmm: a = 3.193 Å and c = 4.267 Å (Yakel, Acta Crystallographica 11, 46, 1958; COD 2310984). That crystal had deuterium in place of hydrogen. The relaxed volume is 3.7% smaller. The relaxed crystal is more symmetric than the measured one: its cell's shape differs by strains of up to 3.8%."], "notes_on_the_results": {"notes": ["Relaxed TiH₂: space group Fm-3m, 3 atoms in the primitive cell, 6.98 Å³ per atom, 3.95 g/cm³", "Neighbours: Ti has 8 H at 1.89 Å and 12 Ti at 3.09 Å [TiH₈ cube]. H has 4 Ti at 1.89 Å.", "Formation energy: −0.577 eV per atom, from ω-Ti (space group P6/mmm; r²SCAN+D3 puts this form 22 meV per atom lower than hcp Ti) and H₂ molecules.", "Magnetism: undecided, since the lowest states are too close to rank with confidence. The results here are for one of them, which is ferromagnetic, with a net moment of 0.21 μB per formula unit (μ₀M = 0.115 T). The moments within atomic spheres, whose radii are about 0.4 of each atom's shortest bond and so grow with it, are Ti 0.13 μB. DFT often gives a metal weak moments that the real one lacks, so these may not be real.", "This is the lowest state found from four collinear starts. On the structure relaxed from parallel spins, rougher runs with fewer k-points give the states these energies in meV per Ti: parallel, 0; no moments, +4.7. With each relaxed and with the full k-points, the best other state lies 1.8 meV per Ti higher.", "Band gap (r²SCAN+D3): none, so it is a metal. The density of states at the Fermi level, averaged over about 0.1 eV, is 0.51 per eV per atom. Its spin polarisation is 9%, in favour of the majority spin."]}, "run_times": {"this_calculation": ["The learned potential PET-MAD, first guess at the structure, which DFT may not use (3 atoms): 11 s on 4 vCPUs (AMD EPYC).", "r²SCAN+D3 single point, 7 runs: from 2 s (3 atoms, 11×11×11 k-mesh, light settings) to 3 s (3 atoms, 432 k-points, spin-polarised) on 4 vCPUs (AMD EPYC), summing to 15 s.", "r²SCAN+D3 relaxation, 3 runs (3 atoms): from 3 s (12×12×12 k-mesh, spin-polarised, 5 steps) to 7 s (21×21×21 k-mesh, spin-polarised, 5 steps) on 4 vCPUs (AMD EPYC), summing to 14 s.", "r²SCAN+D3 single point with band energies (3 atoms, 21×21×21 k-mesh, bands at 298 k-points, spin-polarised): 5 s on 4 vCPUs (AMD EPYC).", "s-dftd3, D3 dispersion energies at several volumes (3 atoms): 1 s on 4 vCPUs (AMD EPYC).", "Together these used 3.1 vCPU-minutes."]}}